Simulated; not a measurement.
{"formula": "Sr2MnS3", "space_group": "Pnma", "property": "lattice thermal conductivity", "of": {"temperature_K": 600}, "method": {"name": "the phonons' Boltzmann equation with three-phonon, four-phonon and isotope scattering but none by spins, and wave-like tunnelling between branches, on forces from r²SCAN", "program": "The DFT code, phono3py 4.13 and FourPhonon 1.3, with our own scripts for the force constants", "known_error": "In our test of r²SCAN near 300 K on 7 crystals with such strongly damped phonons, it was typically a factor of 1.4 from the measured value, and mostly too low. None of those was a metal or a magnet, or held hydrogen."}, "notes": ["The crystal is taken as perfectly ordered, and any mixing of its elements on one kind of site, as in a solid solution, would usually lower the conductivity, and greatly if their masses differ widely.", "The conductivity is a mean over directions, for the perfect lattice as it is at 0 K, whether or not that survives to this temperature.", "The force constants were fitted to the forces in 30 randomly displaced supercells, with Born charges found by perturbation theory with PBEsol+U, on the crystal as relaxed in that, with a U of 3.9 eV on Mn.", "The strongest bonds set the cubic forces' share, which says little of a loosely held atom.", "The carriers' medians are weighted by the heat that each mode carries, and that of the free path needn't be the product of the other two. These medians follow whichever modes still carry the heat, so more scattering can raise them.", "Branches are counted from the lowest at each wavevector.", "The phonons' mesh has 273 wavevectors, and a listed mode's share of the heat is that of all its equivalent wavevectors together. The modes nearest Γ also stand for the longer waves that the mesh misses, so their shares, and those of the lowest frequencies, depend on the mesh.", "Tunnelling between branches is in the conductivity, and is left out of the shares of the heat and of the medians.", "An element's sites are numbered in the order in which the structure lists them.", "The heat capacity and the diffusivity too are the vibrations' alone.", "Wavevectors q are in the reciprocal axes of the conventional cell.", "The remaining notes are on the crystal's structure and ground state.", "r²SCAN can choose the wrong magnetic order, or give one to a crystal that really has none."], "caution": "Some of these results are doubtful; see the notes after them.", "values": {"conductivity_W_per_m_K": 1.1, "conductivity_by_axis_W_per_m_K": {"a": 1.1, "b": 1.5, "c": 0.8}, "isotopically_pure_conductivity_W_per_m_K": 1.1, "conductivity_in_100_nm_grains_W_per_m_K": 0.99, "conductivity_by_axis_within_one_100_nm_grain_W_per_m_K": {"a": 0.94, "b": 1.3, "c": 0.7}, "frequency_below_which_heat_is_carried_in_100_nm_grains_cm-1": {"50%": 54, "90%": 128}, "percent_of_heat_by_the_lowest_three_branches_in_100_nm_grains": 46, "lattice_thermal_diffusivity_mm2_per_s": 0.66, "isochoric_heat_capacity_MJ_per_m3_K": 1.69, "heat_carriers": {"median_free_path_nm": 9.9, "median_speed_km_per_s": 2.5, "median_lifetime_ps": 3.6, "percent_of_heat_capacity_that_carries_half_the_heat": 0.92}, "frequency_below_which_heat_is_carried_cm-1": {"50%": 50, "90%": 123}, "percent_of_heat_by_frequency_cm-1": {"0 to 40": 34, "40 to 60": 26, "60 to 80": 15, "80 to 100": 9, "100 to 120": 5, "120 to 140": 4, "140 to 160": 2, "over 160": 5}, "percent_of_heat_by_branch": {"1": 18, "2": 17, "3": 16, "4": 5, "5": 12, "6": 4, "7 to 72": 28}, "modes_that_carry_the_most_heat": [{"branch": 3, "at": "q = (0, 1/13, 0)", "equivalent_wavevectors": 2, "frequency_cm-1": 32, "speed_km_per_s": 5.0, "lifetime_ps": 14, "percent_of_heat": 3.9}, {"branch": 5, "at": "q = (1/7, 1/13, 1/3)", "equivalent_wavevectors": 8, "frequency_cm-1": 52, "speed_km_per_s": 4.5, "lifetime_ps": 4.0, "percent_of_heat": 2.8}, {"branch": 3, "at": "q = (1/7, 1/13, 0)", "equivalent_wavevectors": 4, "frequency_cm-1": 42, "speed_km_per_s": 4.8, "lifetime_ps": 5.8, "percent_of_heat": 2.5}, {"branch": 3, "at": "q = (1/7, 0, 0)", "equivalent_wavevectors": 2, "frequency_cm-1": 25, "speed_km_per_s": 4.5, "lifetime_ps": 13, "percent_of_heat": 2.5}, {"branch": 5, "at": "q = (1/7, 0, 1/3)", "equivalent_wavevectors": 4, "frequency_cm-1": 42, "speed_km_per_s": 4.3, "lifetime_ps": 6.1, "percent_of_heat": 2.3}, {"branch": 5, "at": "q = (0, 1/13, 1/3)", "equivalent_wavevectors": 4, "frequency_cm-1": 44, "speed_km_per_s": 4.6, "lifetime_ps": 5.3, "percent_of_heat": 2.3}, {"branch": 3, "at": "q = (0, 0, 1/3)", "equivalent_wavevectors": 2, "frequency_cm-1": 31, "speed_km_per_s": 4.5, "lifetime_ps": 7.4, "percent_of_heat": 1.9}, {"branch": 2, "at": "q = (1/7, 1/13, 1/3)", "equivalent_wavevectors": 8, "frequency_cm-1": 30, "speed_km_per_s": 2.7, "lifetime_ps": 7.7, "percent_of_heat": 1.9}], "heat_capacity_weighted_anharmonic_linewidth_percent_of_frequency": 4.3, "cubic_forces_at_classical_thermal_displacements_percent_of_harmonic": 28, "four_phonon_percent_of_heat_carrying_phonons_scattering": 13, "tunnelling_percent_of_conductivity": 21}, "structure": {"cell": {"a": 8.506, "b": 4.123, "c": 16.503}, "sites": [["Sr", "4c", 0.0828, 0.25, 0.2156], ["Sr", "4c", 0.235, 0.25, 0.9576], ["Mn", "4c", 0.1194, 0.25, 0.6315], ["S", "4c", 0.0131, 0.25, 0.4015], ["S", "4c", 0.1789, 0.25, 0.7733], ["S", "4c", 0.3741, 0.25, 0.5726]], "relaxed_in": "r²SCAN", "starting_structure": "a calculated one from the Alexandria database"}, "ground_state": {"method": "r²SCAN", "program": "dft", "energy_above_hull_meV_per_atom": 21, "magnetic_order": "antiferromagnetic"}, "notes_on_the_results": {"notes": ["The forces are those of the antiferromagnetic state that was calculated, at 0 K. Its spins then have less symmetry than the crystal, so the fit averages the force constants over their domains, and misses the harmonic forces by 0.3%. Heat that the spins carry is left out, and so is their scattering of phonons. That scattering would lower the lattice's part, above all where the spins are disordered. In our test at 300 K, MnF₂, MnO and MnTe, and NiO and Fe₂O₃ with a U, came out at 0.7 to 1.4 times their measured conductivities, but Cr₂O₃ at 3.4 times.", "The conductivity would be 14% higher without four-phonon scattering, and 1% lower in the relaxation-time approximation.", "Our own correction for the longest sound waves, which phono3py's mesh samples poorly, gives 11% of the conductivity.", "The grains' walls are taken to scatter every phonon. The conductivity in grains includes 0.24 W/(m K) of tunnelling, which was calculated again with the walls' scattering added to the modes' widths. The values by axis within one grain include tunnelling.", "Tunnelling isn't calculated again for the mean values without four-phonon scattering and with one isotope of each element, but is held at 0.24 W/(m K).", "By the fitted force constants, the lowest optical mode at Γ is 45 cm⁻¹, moving the atoms mostly along a, with 63% of its kinetic energy on Sr (42% on Sr1 and 20% on Sr2), 24% on S (15% on S2) and 13% on Mn; and the lowest mode of the waves that double the cell, at q = (0, 0, 1/2), is 27 cm⁻¹, moving the atoms mostly along b, with 55% of its kinetic energy on Sr (28% on Sr2 and 27% on Sr1), 29% on S and 16% on Mn. Under 40 cm⁻¹ the fit can be off by tens of cm⁻¹, and can hide a weak instability. A mode can be low because its atoms are heavy, so these shares needn't show which atom is held most loosely.", "At 600 K its phonons are strongly damped. Heat then also shifts their frequencies, which is left out, and can change the value by a third or more.", "A separate calculation of its harmonic spectrum, by frozen waves, found no imaginary mode at its own wavevectors.", "The remaining notes are on the crystal's structure and ground state.", "Without a U, the gap in r²SCAN of a compound with moments on an open d shell can be several times too narrow."]}, "run_times": {"this_property": ["Drawing of randomly displaced supercells: 4 s on 4 vCPUs (AMD EPYC).", "r²SCAN single point, 32 runs (spin-polarised): from 46 s (144 atoms, 2 k-points) to 3.4 min (240 atoms, 2 k-points) on 16 vCPUs (AMD EPYC), summing to 52 min.", "r²SCAN single point, 2 runs (240 atoms, 2×2×2 k-mesh, spin-polarised): 5.0 to 5.9 min each on 32 vCPUs (Intel Xeon).", "PBEsol+U single point, 2 runs (48 atoms, spin-polarised): 21 s (8 k-points) and 42 s (48 k-points) on 16 vCPUs (AMD EPYC).", "PBEsol+U relaxation (48 atoms, 8 k-points, spin-polarised, 5 steps): 27 s on 16 vCPUs (AMD EPYC).", "PBEsol+U single point with band energies, 2 runs (48 atoms, 48 k-points, spin-polarised): 42 s (bands at 5 k-points) and 83 s (bands at 34 k-points) on 16 vCPUs (AMD EPYC).", "PBEsol+U DFPT permittivity and Born charges with their ground state (48 atoms, 18 k-points, further k-points of its own for the field's response, spin-polarised): 5.1 min on 16 vCPUs (AMD EPYC).", "phono3py and FourPhonon, phonon Boltzmann transport with three-phonon scattering and randomly sampled four-phonon processes, after a fit of force constants to given forces (24 atoms, 273 three-phonon q-points): 5.1 min on 16 vCPUs (AMD EPYC).", "Together these used 23 vCPU-hours."]}}